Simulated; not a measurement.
{"formula": "Cs2In2(Te4O10)(TeO3)2", "space_group": "P-1", "property": "relaxed structure and ground state", "method": {"name": "RPBE", "program": "dft", "in_general": "The crystal is relaxed with density functional theory in a plane-wave PAW code, using RPBE, a GGA functional, with spin. DFT starts from a learned potential's guess (PET-MAD or PET-OMat) where that lies near the starting structure, and from the starting structure too where the guess goes far. A few collinear magnetic orders are tried wherever a moment survives, and the relaxation keeps the starting symmetry unless such an order lowers it. All this is at 0 K, for perfectly ordered crystals, without zero-point energy, spin–orbit coupling, a Hubbard U or long-range dispersion forces."}, "notes": ["Its formula, as written here, counts as 2 formula units."], "values": {"volume_Å3_per_atom": 21.21, "density_g_per_cm3": 4.57, "formation_energy_eV_per_atom": -1.136, "band_gap_eV": 3.14, "least_direct_gap_eV": 3.17, "magnetic_order": "none"}, "structure": {"cell": {"a": 5.96, "b": 8.439, "c": 11.673, "alpha": 78.79, "beta": 89.9, "gamma": 73.54}, "sites": [["Cs", "2i", 0.1808, 0.6142, 0.3333], ["In", "1a", 0, 0, 0], ["In", "1f", 0.5, 0, 0.5], ["Te", "2i", 0.057, 0.8353, 0.6469], ["Te", "2i", 0.1968, 0.544, 0.9166], ["Te", "2i", 0.4912, 0.0206, 0.1658], ["O", "2i", 0.1184, 0.4709, 0.0999], ["O", "2i", 0.1909, 0.2145, 0.4268], ["O", "2i", 0.1506, 0.7716, 0.9218], ["O", "2i", 0.2036, 0.6044, 0.73], ["O", "2i", 0.2464, 0.1155, 0.8991], ["O", "2i", 0.2702, 0.9009, 0.1478], ["O", "2i", 0.2621, 0.8337, 0.5221], ["O", "2i", 0.4128, 0.0691, 0.6735]], "relaxed_in": "RPBE", "starting_structure": "a measured one from the Crystallography Open Database", "before_relaxation": {"space_group": "P-1", "cell": {"a": 5.808, "b": 7.746, "c": 11.288, "alpha": 79.55, "beta": 89.42, "gamma": 69.38}, "sites": [["Cs", "2i", 0.1813, 0.61, 0.3391], ["In", "1a", 0, 0, 0], ["In", "1f", 0.5, 0, 0.5], ["Te", "2i", 0.0766, 0.8259, 0.6523], ["Te", "2i", 0.2215, 0.5085, 0.9205], ["Te", "2i", 0.4861, 0.0241, 0.1659], ["O", "2i", 0.1107, 0.465, 0.1026], ["O", "2i", 0.1648, 0.2218, 0.4293], ["O", "2i", 0.184, 0.7561, 0.9228], ["O", "2i", 0.2338, 0.5731, 0.7342], ["O", "2i", 0.2395, 0.1287, 0.9023], ["O", "2i", 0.2743, 0.8955, 0.1481], ["O", "2i", 0.2936, 0.8137, 0.5306], ["O", "2i", 0.4068, 0.0767, 0.6727]]}}, "measured": ["Measured at 298 K: a = 5.808 Å, b = 7.746 Å, c = 11.288 Å, α = 79.55°, β = 89.42° and γ = 69.38° (Bae et al., Inorganic Chemistry, 2014; COD 4341257). The relaxed volume is 18.2% larger. In the measured cell, the relaxed fractional coordinates put every atom within 0.26 Å of its measured place. One Te atom's 3 nearest O in the measured crystal lie at a mean of 1.87 Å, and in the relaxed one the same atoms lie at a mean of 1.92 Å. Either the calculation or the measurement may be at fault, since published coordinates are often much less sure than the cell."], "notes_on_the_results": {"notes": ["Relaxed Cs₂In₂(Te₄O₁₀)(TeO₃)₂ (its formula unit is taken as CsInTe₃O₈): space group P-1, 26 atoms in the primitive cell, 21.21 Å³ per atom, 4.57 g/cm³", "Neighbours: Cs has 9 O at 3.08 to 3.82 Å [1 more O at 4.07 Å]. In1 and In2 have 6 O at 2.20 to 2.25 Å [InO₆ octahedron, angles 86 to 94°]. Te1 and Te3 have 3 O at 1.90 to 1.95 Å [TeO₃ trigonal pyramid]. Te2 has 4 O at 1.87 to 2.20 Å. O1 has 2 Te at 1.93 and 2.20 Å (102° apart) and 1 Cs at 3.25 Å. O2 has 1 Te at 1.90 Å, 1 In at 2.22 Å (Te–O–In 117°) and 2 Cs at 3.32 and 3.82 Å. O3 has 1 Te at 1.87 Å and 1 In at 2.25 Å (Te–O–In 152°). O4 has 2 Te at 1.95 and 2.14 Å (119° apart) and 2 Cs at 3.48 and 3.75 Å. O5 and O8 have 1 Te at 1.90 to 1.91 Å, 1 In at 2.20 to 2.23 Å (Te–O–In 120 to 138°) and 1 Cs at 3.66 to 3.77 Å. O6 and O7 have 1 Te at 1.90 to 1.91 Å, 1 In at 2.23 to 2.24 Å (Te–O–In 120 to 121°) and 1 Cs at 3.08 to 3.26 Å.", "Formation energy: −1.136 eV per atom, from bcc Cs (space group Im-3m), tetragonal In (space group I4/mmm), trigonal Te (space group P3_121) and O₂ molecules.", "Magnetism: no moments survive from a start with parallel spins.", "Band gap (RPBE): 3.14 eV, indirect, from a point near k = (0.24, 0.54, 0.49) to the zone-boundary point k = (0.5, 0, 0). The least direct gap is 3.17 eV, at a point near k = (0.52, 0.16, 0.24). Here k is in the reciprocal axes of the conventional cell."]}, "run_times": {"this_calculation": ["The learned potential PET-MAD, first guess at the structure, which DFT may not use (26 atoms): 19 s on 4 vCPUs (Intel Xeon).", "RPBE single point, 2 runs (26 atoms): 13 s (80 k-points) and 14 s (24 k-points, spin-polarised) on 16 vCPUs.", "RPBE relaxation, 2 runs (26 atoms, 24 k-points): 13 s (2 steps) and 15 s (10 steps) on 16 vCPUs.", "RPBE single point with band energies, 3 runs (26 atoms, 24 k-points): from 10 s (bands at 45 k-points) to 16 s (bands at 85 k-points) on 16 vCPUs (AMD EPYC), summing to 39 s.", "Together these used 26 vCPU-minutes."]}}